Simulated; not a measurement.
{"property": "capture of carriers at a defect's level", "host": "wurtzite AlN", "formula": "AlN", "space_group": "P6_3mc", "defect": "Be on a site of Al next to Ca on a site of Al", "symbol": "Be_Al–Ca_Al", "level": "(-1/-2)", "series": ["Capture at the levels of Be_Al–Ca_Al in wurtzite AlN", "Capture at the (-1/-2) level of Be_Al in wurtzite AlN, alone and with a neighbouring defect", "Capture at the (-1/-2) level of Ca_Al in wurtzite AlN, alone and with a neighbouring defect"], "method": "Every value is calculated by DFT, and not measured, in our plane-wave PAW DFT code. Each is under its method's name: the screened hybrid HSE06; DD-r²SCAN, which is r²SCAN with a share of 1/ε∞ = 0.236 of unscreened exact exchange; the middle-range hybrid HISS; or plain r²SCAN, whose gap is too narrow. The cell has 160 sites, on r²SCAN's lattice, with one mean-value k-point and smooth cutoffs centred on 480 eV (HSE06 and HISS) and 510 eV (DD-r²SCAN and r²SCAN). Each charge's start came from a search of many sites, shapes and spins in r²SCAN and HSE06, on an earlier build. HSE06 relaxed those starts. To find two states that a downhill path joins, one charge's structure is then given the other charge and relaxed. Each method relaxed both states at those spins, and followed each along the line through the minima, with closed shells kept unpolarised. Lower electronic states were searched for at both minima's structures, and not at the other points. The points take a looser SCF tolerance than the default, which moved a test's energy by under 0.2 meV. Where the carrier leaves its orbital on the defect, the difference of the two curves is extended as a straight line. Levels have Kumagai and Oba's correction (Phys. Rev. B 89, 195205), and count from that method's own band edges. The ions beyond the cell are added, as a second vibration that a point charge displaces, to the relaxation energies, Huang–Rhys factors, light, barriers and cross-sections. Cross-sections follow Alkauskas, Yan and Van de Walle (Phys. Rev. B 90, 075202), on each method's anharmonic curves. All take HSE06's electron–phonon coupling with the bands within 26 meV of the edge, uncorrected for the cell's charge, and a point charge's Sommerfeld factor at HSE06's harmonic mean mass. That analysis is by our own code. There is no spin–orbit coupling, dispersion term, vibrational entropy or narrowing of the gap by vibrations.", "lab_check": {"result": "This kind missed most of the marks that were set before it was compared with measurements. Only its levels passed. The figures are HSE06's, mostly for Si, Ge and GaN, and no gate oxide or silicon nitride was checked.", "levels": "Passed in HSE06 and DD-r²SCAN, and missed in the other two. 55 of 57 were found, and missed by 0.13 eV on average (10% of the gap), and by up to 0.67. DD-r²SCAN's missed by 0.13, HISS's by 0.18 and r²SCAN's by 0.28. Differences within a host missed by 0.14 eV, which is 90% of their mean size, though those over 0.2 eV had the right sign in 93% of pairs. The only three in oxides (Ga₂O₃ and ZnO) were all about 0.4 eV too shallow (34 to 71% of their depth). HSE06's gaps of GaN and AlN are 8% too narrow, and the other hybrids' 5 to 16% too wide. Oxides' gaps may be further off.", "relaxation_energies": "Missed. 20 were too large by 0.17 eV on average (53% of the measured mean), as an offset and not a factor, and the other hybrids' were larger still. In GaN about 0.07 eV of that comes from how the measured ones are defined. Changes within a host were good to 28%, and those over 0.1 eV had the right sign in 96% of pairs. Ten phonon energies were 37% too low, largely as they leave out the ions beyond the cell.", "light": "Missed. All 16 energies were too low, by 0.45 eV on average (17%; DD-r²SCAN's missed by 12% and HISS's by 11%) and by up to 1.3 in ZnO, though changes over 0.2 eV within a host all had the right sign. Ten widths in GaN were within 11% on average, but their order was unreliable.", "cross_sections": "Missed badly. 30 of 44 got a value. The 16 that release under three times their relaxation energy were off by a median factor of 10, and by up to 10⁵. The other 14 were off by a median factor of about 6,000, and by up to 10¹⁰ or more, nearly all too low, as were all 7 at attractive centres.", "barriers": "Missed. The cross-sections' own had a value for only 11, which missed by 0.02 eV on average, or as much as their size. Of the 16 classical barriers on the curves, 8 were under 0.1 eV, and the rest were 0.12 to 2.3 eV. So a high barrier or a small cross-section here doesn't show that the real capture is slow."}, "known_error": "A random sample, of 69 levels of 25 defects, was repeated in HSE06 in a cell about twice as large, at one k-point. In gaps over 2 eV the levels moved by 0.3% of the gap on average, the relaxation energies by 1.5% of their mean and the barriers by 5% of theirs. In narrower gaps those were 1.3%, 7% and 27%, the last mostly in a few cases. Cross-sections typically moved under twofold, but at worst by over 10⁵ (in Ge). By the later, fuller set of those repeats, about one in nine distances between the minima, and one in seven Huang–Rhys factors, moved by 10% or more. Searching 26 crossings in all coordinates changed their barriers by about 20% of their mean, and lowered 5 by over 0.1 eV. In a small cell, VASP's HSE06 repeated 172 sums of the two relaxation energies to 0.3% of their mean in the wider gaps, and to 0.5% in the narrower. In one more it ended in another electronic state, and was 55% higher. A barrier that rests on an extended curve is rough. Searching 61 defects again, with three times the random moves, found a lower state at 7 of their 183 stable charges (4%).", "definitions": "Q is the mass-weighted distance along the straight line from the higher charge's minimum (x = 0) to the lower's (x = 1). A charge's relaxation energy is its energy at the other's structure above its own minimum. Its phonon energy is from the cell's curvature along Q about that minimum, and its Huang–Rhys factor counts the phonons in its relaxation. A barrier on the curves is the least classical energy at which the two states meet, with the carrier at its band's edge. Tunnelling or a crossing off the line can make a real activation energy far lower, and a repulsive centre's field adds to it. Marcus's is (released − λ)²/4λ, for the mean relaxation energy λ, where the two are within twofold. A capture is inverted if it releases more than the final charge's relaxation energy. Light's energies are vertical ones, between the level and that band's edge. They're given where they lie in the gap and both charges keep the carrier on the defect, and don't show that it glows. A width is at half height, for a Gaussian. It takes one vibration along the line for all those in the cell, and so is narrower than they would give wherever soft and stiff ones both take part. A cross-section is for direct capture by many phonons alone, into one final structure, and is the coefficient over √(3kT/m), with the density-of-states mass. It leaves out capture through excited or hydrogen-like states, other vibrations, Auger capture and light, so a real one can be far larger. The carrier is taken to be in its band, though many oxides trap holes by themselves. A host's atom between the sites, with an empty site beside it, has sometimes just swung aside by about 1 Å, with its bonds whole. A small v is a vacancy.", "notes_with_values_in_HSE06_unless_they_name_another_method": ["Some of these results are doubtful; see the notes after them."], "band_gap_eV": {"HSE06": 5.59, "DD-r²SCAN": 6.65, "HISS": 6.62, "r²SCAN": 4.91}, "level_above_valence_band_eV": {"HSE06": 2.13, "DD-r²SCAN": 2.69, "HISS": 2.61, "r²SCAN": 1.66}, "distance_between_the_minima_u½Å": {"HSE06": 1.3, "DD-r²SCAN": 1.31, "HISS": 1.3, "r²SCAN": 1.28}, "longest_move_of_an_atom_Å": {"HSE06": 0.14, "DD-r²SCAN": 0.14, "HISS": 0.15, "r²SCAN": 0.13}, "part_of_each_relaxation_energy_from_ions_beyond_the_cell_eV": 0.2, "states": [{"charge": -1, "net_spin_μB": 1, "structure_in_HSE06": "One Be lies on a 4-fold site of Al, with 4 N at 1.79 to 1.82 Å. One Ca lies on a 4-fold site of Al, with 5 N at 2.18 to 2.92 Å. Those two atoms are 3.05 Å apart.", "relaxation_energy_eV": {"HSE06": 0.79, "DD-r²SCAN": 0.86, "HISS": 0.91, "r²SCAN": 0.67}, "phonon_energy_meV": {"HSE06": 54, "DD-r²SCAN": 57, "HISS": 59, "r²SCAN": 51}, "Huang_Rhys_factor": {"HSE06": 13.0, "DD-r²SCAN": 14.0, "HISS": 14.0, "r²SCAN": 11.0}}, {"charge": -2, "net_spin_μB": 0, "structure_in_HSE06": "One Be lies on a 4-fold site of Al, with 4 N at 1.71 to 1.92 Å. One Ca lies on a 4-fold site of Al, with 4 N at 2.18 to 2.25 Å. Those two atoms are 3.06 Å apart.", "relaxation_energy_eV": {"HSE06": 0.84, "DD-r²SCAN": 0.89, "HISS": 0.93, "r²SCAN": 0.78}, "phonon_energy_meV": {"HSE06": 57, "DD-r²SCAN": 60, "HISS": 62, "r²SCAN": 55}, "Huang_Rhys_factor": {"HSE06": 13.0, "DD-r²SCAN": 13.0, "HISS": 14.0, "r²SCAN": 12.0}}], "electron_capture": {"reaction": "Be_Al–Ca_Al(-1) + e⁻ → Be_Al–Ca_Al(-2)", "centre": "repulsive", "energy_released_eV": {"HSE06": 3.46, "DD-r²SCAN": 3.96, "HISS": 4.01, "r²SCAN": 3.25}, "barrier_on_the_curves_eV": {"DD-r²SCAN": "over 2.5", "HISS": "over 2.5"}, "Marcus's_barrier_eV": {"HSE06": 2.14, "DD-r²SCAN": "over 2.5", "HISS": "over 2.5", "r²SCAN": 2.19}, "emitted_light_eV": {"HSE06": 2.62, "DD-r²SCAN": 3.06, "HISS": 3.08, "r²SCAN": 2.47}, "its_width_at_0_K_eV": {"HSE06": 0.57, "DD-r²SCAN": 0.59, "HISS": 0.6, "r²SCAN": 0.55}, "absorbed_light_that_frees_the_carrier_eV": {"HSE06": 4.26, "DD-r²SCAN": 4.82, "HISS": 4.92, "r²SCAN": 3.92}, "doubts_on_the_cross_section": "In HSE06 the capture releases over three times its relaxation energy, where one vibration gives far too little, and other routes usually take over.", "direct_multiphonon_cross_section_at_300_K_cm²": {"HSE06": "under 1e-24", "DD-r²SCAN": "under 1e-24", "HISS": "under 1e-24", "r²SCAN": "under 1e-24"}, "in_HSE06": {"coupling_eV_per_u½Å": 0.016, "coupling_taken_at": "Be_Al–Ca_Al(-2)", "Sommerfeld_factor_at_300_K": 0.0077}}, "hole_capture": {"reaction": "Be_Al–Ca_Al(-2) + h⁺ → Be_Al–Ca_Al(-1)", "centre": "attractive", "energy_released_eV": {"HSE06": 2.13, "DD-r²SCAN": 2.69, "HISS": 2.61, "r²SCAN": 1.66}, "barrier_rests_on_an_extended_curve_in": "HSE06, DD-r²SCAN, HISS and r²SCAN", "Marcus's_barrier_eV": {"HSE06": 0.53, "DD-r²SCAN": 0.94, "HISS": 0.77, "r²SCAN": 0.3}, "emitted_light_eV": {"HSE06": 1.34, "DD-r²SCAN": 1.83, "HISS": 1.69, "r²SCAN": 0.99}, "its_width_at_0_K_eV": {"HSE06": 0.53, "DD-r²SCAN": 0.57, "HISS": 0.6, "r²SCAN": 0.47}, "absorbed_light_that_frees_the_carrier_eV": {"HSE06": 2.97, "DD-r²SCAN": 3.58, "HISS": 3.54, "r²SCAN": 2.44}, "doubts_on_the_cross_section": "With the coupling at Be_Al–Ca_Al(-2) instead, HSE06 gives 6.6e-19 cm². An attractive centre often captures much faster through its hydrogen-like states.", "direct_multiphonon_cross_section_at_300_K_cm²": {"HSE06": 1e-17, "DD-r²SCAN": 3.7e-20, "HISS": 8.4e-19, "r²SCAN": 2.1e-16}, "its_range_among_the_hybrids_in_decades": 2.4, "in_HSE06": {"coupling_eV_per_u½Å": 0.056, "coupling_taken_at": "Be_Al–Ca_Al(-1)", "Sommerfeld_factor_at_300_K": 32.0, "coefficient_at_300_K_cm³_per_s": 9.5e-11, "cross_section_cm²": {"150 K": 1.2e-17, "450 K": 1.6e-17}, "its_activation_energy_near_300_K_eV": 0.01}}, "agreement_between_methods": {"the_level_lies": {"in the gap's lower half": "HSE06, DD-r²SCAN, HISS and r²SCAN"}, "the_lower_barrier_on_the_curves_is": {"the hole's": "HSE06, DD-r²SCAN, HISS and r²SCAN"}, "the_electron's_capture_is": {"inverted": "HSE06, DD-r²SCAN, HISS and r²SCAN"}, "the_hole's_capture_is": {"inverted": "HSE06, DD-r²SCAN, HISS and r²SCAN"}, "range_of_λ_among_the_hybrids_as_percent_of_its_mean": 12}, "atoms_in_HSE06": {"orbital_that_takes_the_carrier": "By Löwdin's projections at x = 0.5 and one k-point, which can make like atoms differ, it has 66% on N1 (mostly p) and 10% on N2 (mostly p), and 2% on the half of the atoms that is furthest from the defect.", "bonds_and_near_distances_that_change_most_Å_from_-1_to_-2": ["Al1–N1 1.925 → 1.820", "N4–Be1 1.819 → 1.918", "Al2–N1 1.901 → 1.809", "Be1–N1 1.787 → 1.708", "N3–Be1 1.805 → 1.877", "N8–Ca1 2.918 → 2.977"], "columns": "atom | place at x = 0, in Å from the defect's middle | move to x = 1, in Å | moments at x = 0 and 1, in μB | Bader charges likewise", "nearest_atoms": ["Be1 | 1.52 0.03 0.07 | -0.05 -0.11 -0.06 | 0.01 0.00 | 1.71 1.72", "Ca1 | -1.52 -0.03 -0.07 | -0.07 0.04 0.04 | 0.07 0.00 | 1.45 1.43", "N1 | 0.33 -1.06 -0.69 | -0.11 0.03 0.03 | 0.65 0.00 | -1.78 -2.38", "N2 | 2.94 -0.88 -0.56 | 0.05 0.00 0.01 | 0.10 0.00 | -2.40 -2.48", "N3 | 1.42 0.00 1.87 | 0.01 -0.01 0.01 | 0.00 0.00 | -2.48 -2.47", "N4 | 1.41 1.74 -0.55 | 0.00 0.01 -0.01 | 0.00 0.00 | -2.47 -2.46", "N5 | -1.69 2.07 -0.66 | 0.00 0.04 -0.02 | 0.01 0.00 | -2.39 -2.40", "N6 | -3.43 -1.00 -0.64 | -0.02 -0.02 -0.01 | 0.01 0.00 | -2.40 -2.40", "N7 | -1.68 0.00 2.17 | -0.01 0.00 0.06 | 0.00 0.00 | -2.40 -2.41", "N8 | -1.66 -0.01 -2.98 | -0.01 0.01 -0.02 | 0.01 0.00 | -2.48 -2.48", "Al1 | -0.04 -0.92 -2.57 | 0.00 0.00 0.12 | 0.03 0.00 | 2.47 2.47", "Al2 | -0.06 -2.78 0.03 | 0.01 0.08 -0.04 | 0.02 0.00 | 2.47 2.48"]}, "curves_in_HSE06": {"columns": "x | Q in u½Å | the cell's energy in eV above its own minimum, of Be_Al–Ca_Al(-1) | of Be_Al–Ca_Al(-2). Brackets mark a point that the curve leaves out, as one charge's electrons are changing their state there or before it, and a dash one that wasn't obtained.", "points": ["-2.15 | -2.80 | 2.587 | 5.720", "-1.56 | -2.03 | 1.391 | 3.893", "-1.01 | -1.32 | 0.594 | 2.468", "-0.48 | -0.63 | 0.138 | 1.379", "0.00 | 0.00 | 0.000 | 0.640", "0.25 | 0.33 | 0.038 | 0.364", "0.50 | 0.65 | 0.150 | 0.163", "0.75 | 0.98 | 0.337 | 0.041", "1.00 | 1.30 | 0.594 | 0.000", "1.94 | 2.53 | (1.826) | 0.606", "2.42 | 3.15 | – | 1.405", "2.91 | 3.80 | – | 2.605"]}, "host_crystal": {"primitive_cell_Å": ["3.1071 0.0000 0.0000", "-1.5536 2.6908 0.0000", "0.0000 0.0000 4.9789"], "supercell_matrix": [[-4, 0, 0], [1, -2, 2], [2, 5, 0]], "nearest_image_Å": 12.4, "means_over_directions_in_r²SCAN": {"optical_permittivity": 4.24, "static_permittivity": 8.23, "mean_longitudinal_optical_phonon_meV": 113}, "masses_of_one_band_and_valley_in_HSE06": {"electron": {"density_of_states": 0.3, "harmonic_mean": 0.3}, "hole": {"density_of_states": 1.6, "harmonic_mean": 0.64}}}, "notes_on_the_results": {"notes_with_values_in_HSE06_unless_they_name_another_method": ["This Be_Al–Ca_Al(-2) lies 0.05 eV above the lowest that was found at that charge. The level between the two charges' lowest states is at 2.08 eV from the valence band's edge.", "In the search for starts this pair at -2 lay above its separated parts at every Fermi level, so there it isn't bound, and would last only while they can't move."]}, "run_times": ["HSE06 relaxation and search for lower electronic states in our DFT code, 3 runs (160 atoms): 16 to 24 s each on one H100.", "HSE06 in our DFT code: both charges' relaxations, the points of both curves, and the searches for lower electronic states (160 atoms): 184 s on one H100.", "HSE06 relaxation of the perfect supercell, and band edges in the primitive cell, in our DFT code (160 atoms): 16 s on one H200.", "HSE06 electron–phonon couplings with the band edges in our DFT code (160 atoms): 85 s on one H100.", "DD-r²SCAN in our DFT code: both charges' relaxations, the points of both curves, and the searches for lower electronic states (160 atoms): 166 s on one H100.", "DD-r²SCAN relaxation of the perfect supercell, and band edges in the primitive cell, in our DFT code (160 atoms): 17 s on one H200.", "HISS in our DFT code: both charges' relaxations, the points of both curves, and the searches for lower electronic states (160 atoms): 195 s on one H100.", "HISS relaxation of the perfect supercell, and band edges in the primitive cell, in our DFT code (160 atoms): 34 s on one H200.", "r²SCAN in our DFT code: both charges' relaxations, the points of both curves, and the searches for lower electronic states (160 atoms): 434 s on 32 vCPUs (Intel Xeon 6975P-C).", "r²SCAN relaxation of the perfect supercell, and band edges in the primitive cell, in our DFT code (160 atoms): 12 s on one H200."]}